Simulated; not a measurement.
{"formula": "LiAlSiO4·H2O", "space_group": "Pna2_1", "property": "surface energy and band edges", "of": {"face": "(1 0 0)", "termination": "O, with OH2 at 0.19 Å beneath it as cut"}, "method": {"name": "r²SCAN on a slab, with HSE06 for the band edges that are marked so", "program": "dft", "known_error": "In our tests on ten faces, ionisation energies were on average 0.4 eV off in HSE06 and 0.8 in r²SCAN, and up to 1.1 and 1.7 too low (MgO), and seven faces' affinities 0.3 and 0.4 eV off on average, and up to 0.9 and 1.2; the surface energy is untested."}, "notes": ["The cut parts groups that share a corner in the crystal, and leaves the bridging O on only one of them. Such a face may bond again in a way that wasn't found, and lie much lower.", "The band edges are the crystal's own, and leave out the face's states in the gap.", "The cut parts a slightly buckled plane of atoms, and a face that ends in the whole plane can have very different values.", "The cut breaks 9.9 H–O (0.97 Å) and 5.0 Si–O (1.62 Å) bonds per nm², for the two new faces together.", "The slab is bare and stoichiometric. A learned potential (PET-OMat) chose its cut and starting positions, from which r²SCAN relaxed it, with its middle held. A reconstruction may have been missed.", "The remaining notes are on the crystal's structure and ground state.", "The gap in r²SCAN is typically 20 to 30% too narrow, by our tests."], "caution": "Some of these results are doubtful; see the notes after them.", "structure": {"cell": {"a": 10.466, "b": 8.123, "c": 4.961}, "sites": [["Li", "4a", 0.1908, 0.1859, 0], ["Al", "4a", 0.1548, 0.5853, 0.0062], ["H", "4a", 0.0188, 0.9529, 0.6235], ["H", "4a", 0.0254, 0.8307, 0.3738], ["Si", "4a", 0.1441, 0.3752, 0.5073], ["O", "4a", 0.0234, 0.0816, -0.0418], ["O", "4a", 0.0041, 0.6662, 0.0691], ["O", "4a", 0.1725, 0.399, 0.1866], ["O", "4a", 0.1839, 0.5449, 0.6639], ["O", "4a", 0.2306, 0.2247, 0.6223]], "relaxed_in": "r²SCAN", "starting_structure": "a calculated one from the Materials Project", "slab": {"atoms": 80, "thickness_A": 20.9, "surface_cell": {"a": 4.96, "b": 8.12, "gamma": 90.0}}}, "values": {"surface_energy_J_per_m2": 0.52, "ionisation_energy_eV": 7.38, "electron_affinity_eV": 1.84, "ionisation_energy_hse06_eV": 8.23, "electron_affinity_hse06_eV": 1.54, "gap_at_face_eV": 4.96, "filled_surface_states_above_valence_top_eV": 0.58, "tensile_surface_stress_averaged_over_directions_N_per_m": 0.0, "outer_atoms_move_out_from_slab_middle_A": {"O": -0.01}}, "ground_state": {"method": "r²SCAN", "program": "dft", "energy_above_hull_meV_per_atom": 5, "magnetic_order": "none"}, "notes_on_the_results": {"notes": ["Relaxing forms new H–O bonds of 0.96 Å in place of severed ones.", "It moves O atoms by up to 2.8 Å, so the values are of a face that has rearranged, and may no longer end as it was cut."]}, "run_times": {"this_property": ["The learned potential PET-OMat, first guess at the structure, which DFT may not use (40 atoms): 14 s on 4 vCPUs (AMD EPYC).", "The learned potential PET-OMat, screening and relaxations of candidate slabs, 4 runs: from 3.9 min (at most 128 atoms, 1 face) to 19 min (at most 128 atoms, 10 faces) on 16 vCPUs, summing to 41 min.", "r²SCAN relaxation in a fixed cell, 4 runs (cell with vacuum): from 21 s (40 atoms, 8 k-points, 10 steps) to 52 s (120 atoms, 4 k-points, 13 steps) on 16 vCPUs, summing to 2.1 min.", "r²SCAN single point, 5 runs: from 13 s (40 atoms, 60 k-points) to 42 s (120 atoms, 10 k-points, cell with vacuum) on 16 vCPUs, summing to 1.9 min.", "r²SCAN single point, 3 runs (40 atoms): from 22 s (6 k-points, cell with vacuum) to 26 s (45 k-points) on 4 vCPUs (Intel Xeon), summing to 71 s.", "r²SCAN single point with band energies (80 atoms, 15 k-points, bands at 22 k-points, cell with vacuum): 2.4 min on 16 vCPUs (Intel Xeon).", "r²SCAN single point with band energies, 2 runs (40 atoms, bands at 1 k-point): 19 s (18 k-points) and 23 s (30 k-points) on 4 vCPUs (Intel Xeon).", "HSE06 single point with band energies (40 atoms, 18 k-points, bands at 1 k-point): 23 s on 16 vCPUs (AMD EPYC).", "HSE06 single point (40 atoms, 6 k-points, cell with vacuum): 33 s on 16 vCPUs (Intel Xeon).", "Together these used 13 vCPU-hours.", "These runs were for 3 cuts of its faces together."]}}